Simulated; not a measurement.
{"formula": "Cu6OF11", "space_group": "P1", "property": "refractive index and optical absorption", "method": {"name": "r²SCAN by independent particles, moved to HSE06's gap, without excitons, local fields, phonons or spin–orbit coupling", "program": "dft", "known_error": "We have no test on magnets, and in our tests on 54 other crystals with direct gaps over 1.2 eV, it missed the refractive index measured below the gap by 3% on average."}, "notes": ["HSE06 can hold up moments and open a false gap in a compound of more than divalent copper that is really a metal.", "The onsets share the error of HSE06's gap. In our tests on nine magnetic oxides of copper, HSE06's gap was always wider than the measured one, by 1.4 eV on average.", "Coordinates of k are in the reciprocal axes of the conventional cell.", "The remaining notes are on the crystal's structure and ground state.", "r²SCAN can choose the wrong magnetic order, or give one to a crystal that really has none."], "caution": "Some of these results are doubtful; see the notes after them.", "structure": {"cell": {"a": 4.556, "b": 4.553, "c": 9.775, "alpha": 89.25, "beta": 83.42, "gamma": 88.6}, "sites": [["Cu", "1a", 0, 0, 0], ["Cu", "1a", -0.0008, 0.9961, 0.3429], ["Cu", "1a", 0.4613, 0.5301, 0.4944], ["Cu", "1a", 0.4943, 0.495, 0.8278], ["Cu", "1a", 0.5017, 0.4969, 0.1662], ["Cu", "1a", 0.9957, 0.9961, 0.6551], ["O", "1a", 0.1879, 0.8314, 0.498], ["F", "1a", 0.2067, 0.8048, 0.8449], ["F", "1a", 0.2086, 0.8015, 0.1845], ["F", "1a", 0.2635, 0.3248, 0.6472], ["F", "1a", 0.2794, 0.3012, 0.3145], ["F", "1a", 0.2887, 0.2987, 0.9854], ["F", "1a", 0.699, 0.6984, 0.6758], ["F", "1a", 0.6982, 0.7156, 0.344], ["F", "1a", 0.714, 0.6984, 0.0159], ["F", "1a", 0.7583, 0.223, 0.4778], ["F", "1a", 0.7849, 0.1893, 0.8152], ["F", "1a", 0.7992, 0.193, 0.1612]], "relaxed_in": "r²SCAN", "starting_structure": "a calculated one from the Materials Project"}, "values": {"refractive_index_at_long_wavelengths": 2.01, "electronic_permittivity": 4.04, "refractive_index_at_589_nm": 2.59, "refractive_index_at_589_nm_by_polarisation": {"at 50° from b": 2.25, "at 39° from c": 2.57, "at 44° from a": 2.91}, "birefringence_at_long_wavelengths": 0.308, "birefringence_at_589_nm": 0.658, "abbe_number": null, "onset_of_direct_absorption_at_1_per_μm_eV": 2.1, "onset_above_band_gap_eV": 0.05, "onset_of_direct_absorption_at_10_per_μm_eV": 2.26, "direct_absorption_at_589_nm_per_μm": 1.6, "efficiency_of_an_ideal_solar_cell_0.5_μm_thick_by_direct_absorption_percent": 19.9}, "ground_state": {"method": "r²SCAN", "program": "dft", "energy_above_hull_meV_per_atom": 39, "magnetic_order": "ferrimagnetic", "kind_of_order_is_decided_in_this_method": false}, "notes_on_the_results": {"notes": ["Every transition is moved up by 1.63 eV, which makes the least direct gap 2.10 eV, as in HSE06. The band gap in HSE06 is 2.05 eV, and without phonons nothing is absorbed between the two. The calculated cell is nearly 3 copies of a smaller one, whose bands it folds together, so the least direct gap here may be an indirect gap of that smaller cell.", "The transition across r²SCAN's least direct gap, at the zone-boundary point k = (0.5, 0.5, 0.5) in this cell's folded zone, is weak: its Kane energy 2|p|²/m is 0.01 eV, as a mean over polarisations. No transition at that point up to 3.0 eV higher has a mean Kane energy of 1 eV.", "Some polarisation reaches 1 per μm at 2.10 eV, and at 2.18 eV all of them do, a spread of 0.08 eV. The first polarisation lies at 39° from b and the last at 10° from c, 88° apart.", "Up to 9 eV, the mean ε₂, smoothed by 0.1 eV, has peaks of 3.6 at 2.5 eV, 3.3 at 3.2 eV, 3.1 at 4.2 eV and 1.5 at 7.6 eV.", "Light of 589 nm lies above the direct gap, so the index there is the real part of a complex one, which we haven't tested and which can change fast with the wavelength. The mean index doesn't rise from 656 nm to 486, where it is 2.30 and 2.16, so it has no Abbe number.", "Sunlight (AM1.5G) offers 13.5 mA/cm² above the band gap of 2.05 eV, of which a film 500 nm thick on a mirror, with no reflection at its front, absorbs 12.4. With only the radiative loss of a perfect absorber with that gap, a film's efficiency would be 19.9%. That is as uncertain as the absorption near the edge.", "The shift exceeds the gap that it corrects, so the strength of the absorption near the edge is uncertain. Where that absorption is strong, the index is uncertain too, even at long wavelengths. In a magnet one shift for all transitions is crude, and those within an ion's own shell, which colour many such crystals, are missing.", "The remaining notes are on the crystal's structure and ground state.", "The magnetic order is undecided, since the lowest states are too close to rank with confidence.", "Without a U, the gap in r²SCAN of a compound with moments on an open d shell can be several times too narrow."]}, "run_times": {"this_property": ["HSE06 single point with band energies (18 atoms, 50 k-points, bands at 9 k-points, spin-polarised): 1.8 min on 16 vCPUs (AMD EPYC).", "r²SCAN single point with independent-particle optics (18 atoms, 192 k-points, 147 bands, k·p interpolation between the k-points, spin-polarised): 1.7 min on 16 vCPUs (AMD EPYC).", "r²SCAN single point with independent-particle optics (18 atoms, 192 k-points, 1 k-point for the optics, 21 empty bands, spin-polarised): 3.4 min on 16 vCPUs (AMD EPYC).", "Together these used 1.8 vCPU-hours."]}}